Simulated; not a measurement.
{"formula": "Sc8IrZn2", "space_group": "C2/m", "property": "Bader charges", "method": {"name": "r²SCAN, with Bader's analysis of the density", "program": "our DFT code", "known_error": "In our tests on over 100 crystals, our DFT code's and VASP's mean charges of an element differed by 0.01 e in the median, and by about 0.3 e at most, in perchlorates, where our DFT code's match a calculation with all the electrons."}, "notes": ["Sites are numbered by element in the order of the structure's list, and are given only where an element's atoms differ by 0.05 e or more.", "A Bader charge is not an oxidation state: in a salt it's usually smaller, and in an alloy it also counts how the atoms share the space.", "Our own script averages the atoms' charges, and gives any maximum of the density on a bond between two like atoms of a non-metal or metalloid to those atoms.", "Electrons between the atoms, as in an electride, count as an atom's unless the density has a maximum there.", "The values leave out spin–orbit coupling."], "caution": "The crystal's structure or ground state is in some doubt; see the notes after the results.", "values": {"mean_charges_e": {"Sc": 1.19, "Ir": -4.01, "Zn": -2.77}, "charges_of_unlike_sites_e": {"Sc1": 1.03, "Sc2": 1.3, "Sc3": 1.17, "Sc4": 1.27}, "mean_basin_volumes_Å3": {"Sc": 14.7, "Ir": 42.8, "Zn": 35.2}}, "structure": {"cell": {"a": 16.078, "b": 4.808, "c": 6.357, "beta": 110.28}, "sites": [["Sc", "4i", 0.0919, 0, 0.44], ["Sc", "4i", 0.1624, 0, 0.9671], ["Sc", "4i", 0.3044, 0, 0.7002], ["Sc", "4i", 0.4771, 0, 0.215], ["Ir", "2a", 0, 0, 0], ["Zn", "4i", 0.3213, 0, 0.2973]], "relaxed_in": "r²SCAN", "starting_structure": "a calculated one from the Alexandria database"}, "ground_state": {"method": "r²SCAN", "program": "our DFT code", "energy_above_hull_meV_per_atom": 39, "magnetic_order": "ferromagnetic", "kind_of_order_is_decided_in_this_method": false}, "notes_on_the_results": {"notes": ["The remaining notes are on the crystal's structure and ground state.", "The magnetic order is undecided, since the lowest states are too close to rank with confidence. DFT often gives a metal weak moments that the real one lacks, so this one's may not be real."]}, "run_times": {"this_property": ["Our DFT code, r²SCAN single point with Bader charges (11 atoms, 384 k-points, spin-polarised): 79 s on 16 vCPUs (Intel Xeon)."]}}